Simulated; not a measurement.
{"formula": "V3SbO9", "space_group": "Cc", "property": "Bader charges", "method": {"name": "r²SCAN, with Bader's analysis of the density", "program": "our DFT code", "known_error": "In our tests on over 100 crystals, our DFT code's and VASP's mean charges of an element differed by 0.01 e in the median, and by about 0.3 e at most, in perchlorates, where our DFT code's match a calculation with all the electrons."}, "notes": ["Sites are numbered by element in the order of the structure's list, and are given only where an element's atoms differ by 0.05 e or more.", "A Bader charge is not an oxidation state: in a salt it's usually smaller, and in an alloy it also counts how the atoms share the space.", "Our own script averages the atoms' charges, and gives any maximum of the density on a bond between two like atoms of a non-metal or metalloid to those atoms.", "The values leave out spin–orbit coupling.", "The remaining notes are on the crystal's structure and ground state.", "In our tests on thirteen oxides of pentavalent V, the gap in r²SCAN was from 13% narrower than the measured one to 30% wider, and more often wider."], "caution": "The crystal's structure or ground state is in some doubt; see the notes after the results.", "structure": {"cell": {"a": 14.661, "b": 7.745, "c": 10.191, "beta": 130.83}, "sites": [["V", "4a", 0, 0.0581, 0], ["V", "4a", 0.0904, 0.4135, 0.9151], ["V", "4a", 0.3725, 0.1538, 0.5617], ["Sb", "4a", 0.2436, 0.2701, 0.7415], ["O", "4a", 0.0696, 0.2001, 0.9532], ["O", "4a", 0.085, 0.1163, 0.6088], ["O", "4a", 0.1227, 0.4495, 0.5726], ["O", "4a", 0.1984, 0.4144, 0.9106], ["O", "4a", 0.2599, 0.2063, 0.5642], ["O", "4a", 0.3139, 0.0893, 0.3719], ["O", "4a", 0.37, 0.4922, 0.8175], ["O", "4a", 0.4702, 0.3314, 0.6209], ["O", "4a", 0.4586, -0.0175, 0.7109]], "relaxed_in": "r²SCAN", "starting_structure": "a calculated one from the Alexandria database"}, "values": {"mean_charges_e": {"V": 2.29, "Sb": 2.16, "O": -1.0}, "charges_of_unlike_sites_e": {"O1": -1.05, "O2": -1.03, "O3": -1.07, "O4": -0.88, "O5": -1.09, "O6": -0.84, "O7": -0.96, "O8": -1.04, "O9": -1.05}, "mean_basin_volumes_Å3": {"V": 7.8, "Sb": 19.5, "O": 18.5}}, "ground_state": {"method": "r²SCAN", "program": "our DFT code", "energy_above_hull_meV_per_atom": 32, "magnetic_order": "none"}, "notes_on_the_results": {"notes": ["The basins leave out 4% of the cell, where the density is under 0.001 electrons per bohr³.", "The remaining notes are on the crystal's structure and ground state.", "The crystal's relaxation moved far from the starting structure."]}, "run_times": {"this_property": ["Our DFT code, r²SCAN single point with Bader charges (26 atoms, 96 k-points): 29 s on 16 vCPUs (AMD EPYC)."]}}